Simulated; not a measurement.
{"material": "monolayer BiOI on Cr(110)", "family": "contacts to monolayer semiconductors", "design": {"channel": "BiOI", "contact": "Cr", "face": null}, "system": "monolayer BiOI on Cr(110)", "channel": "BiOI", "contact": "Cr", "contact_structure": "bcc", "contact_face": "(110)", "method": "One unstrained sheet on a slab of the contact, relaxed in r²SCAN+rVV10 by our DFT code, with 0.1 eV of Gaussian smearing, from a structure that the learned potential PET-MAD had chosen and relaxed. The Fermi level and the electrostatic potential are from r²SCAN+rVV10 single points in our DFT code. The work of separation is from r²SCAN+rVV10 single points on the whole and its two parts, in our DFT code. The free sheet's HSE06 band edges, from our DFT code, with spin–orbit shifts from HSE06 runs with and without the coupling in our DFT code, are placed by the electrostatic potential at the sheet's innermost atoms. The values are the cells' weighted mean. The check against measurements used spin–orbit shifts from r²SCAN+rVV10 in VASP, and wasn't repeated with the shifts that are used here.", "check_against_measurements": {"summary": "Against published spectra of 18 monolayers on clean conductors (such as those of Bruix et al.), hole barriers were 0.20 eV off (root mean square, and 0.64 at worst), and the change from one channel to another 0.13 eV off, while three monolayer transistors' electron barriers (Xing et al. and Liu et al.) were 0.16 to 0.63 eV under the calculated ones. The change from one contact to another is much less sure: in those spectra it was 0.23 eV off, no better than predicting no change (0.20), and in devices, mostly of thicker flakes that were calculated as one sheet, it was 0.34 eV off against 0.42, a gain that rests on one laboratory's series, with only 5 of 14 large calculated changes measured at half their size or more. One more measured contact gave no result, as its relaxation didn't settle. A later comparison, with one spectrum each of MoSSe, WSSe, PtTe₂, phosphorene, arsenene and PbI₂ (such as that of Sakano et al.), was worse: their hole barriers were 0.38 eV off (0.73 for phosphorene), and a change of channel 0.41 eV, against 0.73 for predicting none. Beyond those, only the dichalcogenides of Mo and W, PtSe₂, InSe and GaSe were compared. The other properties, the metallic compounds and most of the other contacts weren't.", "properties": {"electron barrier": {"bar": "missed, with an error of 0.23 eV in a change of contact in spectra, against 0.20 for predicting no change, though it met the bar in devices and, over all the spectra, for a change of channel", "least_change_taken_as_resolved": "0.45 eV"}, "hole barrier": {"bar": "missed, with an error of 0.23 eV in a change of contact in spectra, against 0.20 for predicting no change, though it met the bar in devices and, over all the spectra, for a change of channel", "least_change_taken_as_resolved": "0.45 eV"}}, "failed": {"a barrier's change between two contacts, against spectra": "an error in a change of 0.23 eV, against a bar of 0.40 and 0.20 for predicting no change, though it beat that against devices"}}, "limits": "This is an ideal, clean and static contact to an undoped sheet, unlike a metal that is evaporated straight onto one. The free sheet's edges are moved rigidly, which leaves out the contact's screening of the gap and the mixing of their states. Barriers read from transistors can be far lower. Only pure Fe, Co and Ni have spin, and no charge density wave is looked for, though a contact's free top layer can relax into one. The sheet can shift one thin slab's work function by up to about 0.3 eV.", "caution": "Some of these results are doubtful; see the notes after them.", "definitions": "The electron barrier is the sheet's conduction edge less the Fermi level, and the hole barrier the Fermi level less its valence edge. The spacing is between the two facing planes of atoms. The work of separation parts the two without letting either relax.", "free_sheet": {"structure": "matlockite type", "lattice_A": [3.984, 3.984], "ionisation_energy_eV": 6.767, "electron_affinity_eV": 4.824}, "values": {"electron_barrier_eV": -0.703, "hole_barrier_eV": 2.646, "work_function_of_slab_underside_eV": 5.002, "vacuum_level_change_on_adding_sheet_eV": -0.826, "rigid_work_of_separation_J_per_m2": 0.854, "spacing_between_outer_planes_A": 2.477}, "cells": [{"contact_thickness": "5 planes", "contact_strains": [0.0082, -0.0019], "area_A2": 79.38, "weight": 0.5, "values": {"electron_barrier_eV": -0.694, "hole_barrier_eV": 2.638, "work_function_of_slab_underside_eV": 4.98, "vacuum_level_change_on_adding_sheet_eV": -0.796, "rigid_work_of_separation_J_per_m2": 0.857, "spacing_between_outer_planes_A": 2.476}, "largest_force_eV_per_A": 0.009, "structure_from_learned_potential": {"cell_A": [[3.984, 0.0, 0.0], [0.0, 19.922, 0.0], [0.0, 0.0, 30.838]], "symbols": ["Bi", "I", "Bi", "O", "O", "I", "Bi", "I", "Bi", "O", "O", "I", "Bi", "I", "Bi", "O", "O", "I", "Bi", "I", "Bi", "O", "O", "I", "Bi", "I", "Bi", "O", "O", "I", "Cr", "Cr", "Cr", "Cr", "Cr", "Cr", "Cr", "Cr", "Cr", "Cr", "Cr", "Cr", "Cr", "Cr", "Cr", "Cr", "Cr", "Cr", "Cr", "Cr", "Cr", "Cr", "Cr", "Cr", "Cr", "Cr", "Cr", "Cr", "Cr", "Cr", "Cr", "Cr", "Cr", "Cr", "Cr", "Cr", "Cr", "Cr", "Cr", "Cr", "Cr", "Cr", "Cr", "Cr", "Cr", "Cr", "Cr", "Cr", "Cr", "Cr", "Cr", "Cr", "Cr", "Cr", "Cr", "Cr", "Cr", "Cr", "Cr", "Cr", "Cr", "Cr", "Cr", "Cr", "Cr", "Cr", "Cr", "Cr", "Cr", "Cr"], "positions_A": [[3.082, 19.354, 21.96], [5.067, 21.331, 23.838], [5.094, 21.337, 19.518], [3.07, 21.335, 20.709], [5.076, 19.345, 20.703], [3.031, 19.365, 17.438], [3.082, 23.326, 21.959], [5.081, 25.331, 23.814], [5.065, 25.294, 19.514], [3.094, 25.31, 20.687], [5.075, 23.324, 20.702], [3.037, 23.31, 17.439], [3.083, 27.313, 21.924], [5.078, 29.312, 23.775], [5.08, 29.287, 19.482], [3.082, 29.298, 20.645], [5.077, 27.306, 20.662], [3.269, 27.224, 17.33], [3.089, 31.303, 21.892], [5.079, 33.271, 23.776], [5.079, 33.31, 19.477], [3.082, 33.296, 20.641], [5.079, 31.296, 20.624], [2.858, 31.3, 17.345], [3.083, 35.289, 21.92], [5.081, 37.252, 23.814], [5.067, 37.304, 19.514], [3.094, 37.282, 20.687], [5.077, 35.286, 20.66], [3.274, 35.377, 17.33], [-0.003, 0.004, 14.927], [1.946, 1.419, 14.838], [-0.003, 2.836, 14.926], [1.988, 4.27, 14.909], [0.032, 5.707, 14.915], [1.992, 7.111, 14.901], [0.027, 8.55, 14.895], [1.966, 9.966, 14.908], [0.007, 11.382, 14.888], [1.967, 12.793, 14.912], [0.026, 14.212, 14.892], [1.992, 15.65, 14.902], [0.033, 17.053, 14.915], [1.988, 18.491, 14.909], [0.0, 18.499, 12.934], [1.992, 0.0, 12.934], [0.0, 1.423, 12.934], [1.992, 2.846, 12.934], [0.0, 4.269, 12.934], [1.992, 5.692, 12.934], [0.0, 7.115, 12.934], [1.992, 8.538, 12.934], [0.0, 9.961, 12.934], [1.992, 11.384, 12.934], [0.0, 12.807, 12.934], [1.992, 14.23, 12.934], [0.0, 15.653, 12.934], [1.992, 17.076, 12.934], [0.0, 17.076, 10.916], [1.992, 18.499, 10.916], [0.0, 19.922, 10.916], [1.992, 1.423, 10.916], [0.0, 2.846, 10.916], [1.992, 4.269, 10.916], [0.0, 5.692, 10.916], [1.992, 7.115, 10.916], [0.0, 8.538, 10.916], [1.992, 9.961, 10.916], [0.0, 11.384, 10.916], [1.992, 12.807, 10.916], [0.0, 14.23, 10.916], [1.992, 15.653, 10.916], [0.0, 15.653, 8.91], [1.992, 17.076, 8.91], [0.0, 18.499, 8.91], [1.992, 19.922, 8.91], [0.0, 1.423, 8.91], [1.992, 2.846, 8.91], [0.0, 4.269, 8.91], [1.992, 5.692, 8.91], [0.0, 7.115, 8.91], [1.992, 8.538, 8.91], [0.0, 9.961, 8.91], [1.992, 11.384, 8.91], [0.0, 12.807, 8.91], [1.992, 14.23, 8.91], [0.0, 14.23, 7.0], [1.992, 15.653, 7.0], [0.0, 17.076, 7.0], [1.992, 18.499, 7.0], [0.0, 0.0, 7.0], [1.992, 1.423, 7.0], [0.0, 2.846, 7.0], [1.992, 4.269, 7.0], [0.0, 5.692, 7.0], [1.992, 7.115, 7.0], [0.0, 8.538, 7.0], [1.992, 9.961, 7.0], [0.0, 11.384, 7.0], [1.992, 12.807, 7.0]]}, "structure_after_dft": {"cell_A": [[3.984, 0.0, 0.0], [0.0, 19.922, 0.0], [0.0, 0.0, 30.838]], "symbols": ["Bi", "I", "Bi", "O", "O", "I", "Bi", "I", "Bi", "O", "O", "I", "Bi", "I", "Bi", "O", "O", "I", "Bi", "I", "Bi", "O", "O", "I", "Bi", "I", "Bi", "O", "O", "I", "Cr", "Cr", "Cr", "Cr", "Cr", "Cr", "Cr", "Cr", "Cr", "Cr", "Cr", "Cr", "Cr", "Cr", "Cr", "Cr", "Cr", "Cr", "Cr", "Cr", "Cr", "Cr", "Cr", "Cr", "Cr", "Cr", "Cr", "Cr", "Cr", "Cr", "Cr", "Cr", "Cr", "Cr", "Cr", "Cr", "Cr", "Cr", "Cr", "Cr", "Cr", "Cr", "Cr", "Cr", "Cr", "Cr", "Cr", "Cr", "Cr", "Cr", "Cr", "Cr", "Cr", "Cr", "Cr", "Cr", "Cr", "Cr", "Cr", "Cr", "Cr", "Cr", "Cr", "Cr", "Cr", "Cr", "Cr", "Cr", "Cr", "Cr"], "positions_A": [[2.985, 19.355, 21.798], [4.974, 21.344, 23.64], [5.047, 21.345, 19.349], [2.969, 21.345, 20.554], [4.984, 19.348, 20.543], [2.963, 19.333, 17.392], [2.985, 23.334, 21.799], [4.986, 25.322, 23.653], [4.924, 25.331, 19.366], [3.003, 25.335, 20.566], [4.984, 23.341, 20.543], [2.962, 23.356, 17.392], [2.992, 27.316, 21.825], [4.973, 29.309, 23.672], [4.998, 29.312, 19.4], [2.975, 29.317, 20.586], [4.967, 27.329, 20.569], [3.081, 27.356, 17.374], [2.975, 31.306, 21.838], [4.973, 33.303, 23.671], [4.998, 33.299, 19.399], [2.975, 33.294, 20.586], [4.987, 31.306, 20.582], [2.795, 31.305, 17.323], [2.992, 35.295, 21.824], [4.986, 37.289, 23.652], [4.923, 37.28, 19.365], [3.003, 37.277, 20.565], [4.967, 35.283, 20.568], [3.08, 35.255, 17.374], [0.007, -0.002, 14.918], [1.961, 1.423, 14.854], [0.007, 2.848, 14.918], [1.981, 4.26, 14.91], [0.028, 5.694, 14.862], [1.985, 7.113, 14.916], [0.017, 8.526, 14.896], [1.97, 9.969, 14.88], [0.013, 11.384, 14.911], [1.97, 12.799, 14.88], [0.017, 14.242, 14.896], [1.985, 15.656, 14.916], [0.028, 17.074, 14.862], [1.981, 18.508, 14.91], [0.0, 18.499, 12.979], [1.992, 0.0, 12.979], [0.0, 1.423, 12.979], [1.992, 2.846, 12.979], [0.0, 4.269, 12.979], [1.992, 5.692, 12.979], [0.0, 7.115, 12.979], [1.992, 8.538, 12.979], [0.0, 9.961, 12.979], [1.992, 11.384, 12.979], [0.0, 12.807, 12.979], [1.992, 14.23, 12.979], [0.0, 15.653, 12.979], [1.992, 17.076, 12.979], [0.0, 17.076, 10.976], [1.992, 18.499, 10.976], [0.0, 19.922, 10.976], [1.992, 1.423, 10.976], [0.0, 2.846, 10.976], [1.992, 4.269, 10.976], [0.0, 5.692, 10.976], [1.992, 7.115, 10.976], [0.0, 8.538, 10.976], [1.992, 9.961, 10.976], [0.0, 11.384, 10.976], [1.992, 12.807, 10.976], [0.0, 14.23, 10.976], [1.992, 15.653, 10.976], [0.0, 15.653, 8.97], [1.992, 17.076, 8.97], [0.0, 18.499, 8.97], [1.992, 19.922, 8.97], [0.0, 1.423, 8.97], [1.992, 2.846, 8.97], [0.0, 4.269, 8.97], [1.992, 5.692, 8.97], [0.0, 7.115, 8.97], [1.992, 8.538, 8.97], [0.0, 9.961, 8.97], [1.992, 11.384, 8.97], [0.0, 12.807, 8.97], [1.992, 14.23, 8.97], [0.0, 14.23, 7.062], [1.992, 15.653, 7.062], [0.0, 17.076, 7.062], [1.992, 18.499, 7.062], [0.0, 0.0, 7.062], [1.992, 1.423, 7.062], [0.0, 2.846, 7.062], [1.992, 4.269, 7.062], [0.0, 5.692, 7.062], [1.992, 7.115, 7.062], [0.0, 8.538, 7.062], [1.992, 9.961, 7.062], [0.0, 11.384, 7.062], [1.992, 12.807, 7.062]]}}, {"contact_thickness": "6 planes", "contact_strains": [0.0082, -0.0019], "area_A2": 79.38, "weight": 0.5, "values": {"electron_barrier_eV": -0.711, "hole_barrier_eV": 2.654, "work_function_of_slab_underside_eV": 5.024, "vacuum_level_change_on_adding_sheet_eV": -0.857, "rigid_work_of_separation_J_per_m2": 0.851, "spacing_between_outer_planes_A": 2.478}, "largest_force_eV_per_A": 0.028, "structure_from_learned_potential": {"cell_A": [[3.984, 0.0, 0.0], [0.0, 19.922, 0.0], [0.0, 0.0, 32.85]], "symbols": ["Bi", "I", "Bi", "O", "O", "I", "Bi", "I", "Bi", "O", "O", "I", "Bi", "I", "Bi", "O", "O", "I", "Bi", "I", "Bi", "O", "O", "I", "Bi", "I", "Bi", "O", "O", "I", "Cr", "Cr", "Cr", "Cr", "Cr", "Cr", "Cr", "Cr", "Cr", "Cr", "Cr", "Cr", "Cr", "Cr", "Cr", "Cr", "Cr", "Cr", "Cr", "Cr", "Cr", "Cr", "Cr", "Cr", "Cr", "Cr", "Cr", "Cr", "Cr", "Cr", "Cr", "Cr", "Cr", "Cr", "Cr", "Cr", "Cr", "Cr", "Cr", "Cr", "Cr", "Cr", "Cr", "Cr", "Cr", "Cr", "Cr", "Cr", "Cr", "Cr", "Cr", "Cr", "Cr", "Cr", "Cr", "Cr", "Cr", "Cr", "Cr", "Cr", "Cr", "Cr", "Cr", "Cr", "Cr", "Cr", "Cr", "Cr", "Cr", "Cr", "Cr", "Cr", "Cr", "Cr", "Cr", "Cr", "Cr", "Cr", "Cr", "Cr", "Cr", "Cr", "Cr", "Cr"], "positions_A": [[3.085, 0.563, 23.972], [5.079, 2.563, 25.836], [5.062, 2.535, 21.528], [3.091, 2.549, 22.702], [5.077, 0.563, 22.715], [3.037, 0.548, 19.454], [3.074, 4.543, 23.949], [5.066, 6.542, 25.808], [5.069, 6.526, 21.517], [3.071, 6.533, 22.68], [5.068, 4.541, 22.688], [3.271, 4.467, 19.346], [3.078, 8.535, 23.932], [5.07, 10.51, 25.809], [5.068, 10.541, 21.518], [3.073, 10.528, 22.679], [5.068, 8.53, 22.664], [2.853, 8.536, 19.359], [3.077, 12.528, 23.949], [5.08, 14.492, 25.836], [5.065, 14.536, 21.533], [3.093, 14.516, 22.706], [5.071, 12.521, 22.687], [3.276, 12.605, 19.34], [3.085, 16.514, 23.975], [5.07, 18.491, 25.85], [5.097, 18.496, 21.53], [3.072, 18.495, 22.724], [5.078, 16.503, 22.718], [3.033, 16.516, 19.455], [-0.004, -0.011, 16.937], [1.988, 1.424, 16.92], [0.03, 2.861, 16.925], [1.993, 4.266, 16.912], [0.025, 5.705, 16.905], [1.968, 7.121, 16.913], [0.008, 8.535, 16.899], [1.968, 9.947, 16.914], [0.024, 11.364, 16.902], [1.992, 12.802, 16.912], [0.03, 14.205, 16.924], [1.988, 15.644, 16.918], [-0.005, 17.078, 16.938], [1.946, 18.495, 16.843], [0.0, 18.499, 14.945], [1.992, 0.0, 14.945], [0.0, 1.423, 14.945], [1.992, 2.846, 14.945], [0.0, 4.269, 14.945], [1.992, 5.692, 14.945], [0.0, 7.115, 14.945], [1.992, 8.538, 14.945], [0.0, 9.961, 14.945], [1.992, 11.384, 14.945], [0.0, 12.807, 14.945], [1.992, 14.23, 14.945], [0.0, 15.653, 14.945], [1.992, 17.076, 14.945], [0.0, 17.076, 12.93], [1.992, 18.499, 12.93], [0.0, 19.922, 12.93], [1.992, 1.423, 12.93], [0.0, 2.846, 12.93], [1.992, 4.269, 12.93], [0.0, 5.692, 12.93], [1.992, 7.115, 12.93], [0.0, 8.538, 12.93], [1.992, 9.961, 12.93], [0.0, 11.384, 12.93], [1.992, 12.807, 12.93], [0.0, 14.23, 12.93], [1.992, 15.653, 12.93], [0.0, 15.653, 10.919], [1.992, 17.076, 10.919], [0.0, 18.499, 10.919], [1.992, 19.922, 10.919], [0.0, 1.423, 10.919], [1.992, 2.846, 10.919], [0.0, 4.269, 10.919], [1.992, 5.692, 10.919], [0.0, 7.115, 10.919], [1.992, 8.538, 10.919], [0.0, 9.961, 10.919], [1.992, 11.384, 10.919], [0.0, 12.807, 10.919], [1.992, 14.23, 10.919], [0.0, 14.23, 8.909], [1.992, 15.653, 8.909], [0.0, 17.076, 8.909], [1.992, 18.499, 8.909], [0.0, 0.0, 8.909], [1.992, 1.423, 8.909], [0.0, 2.846, 8.909], [1.992, 4.269, 8.909], [0.0, 5.692, 8.909], [1.992, 7.115, 8.909], [0.0, 8.538, 8.909], [1.992, 9.961, 8.909], [0.0, 11.384, 8.909], [1.992, 12.807, 8.909], [0.0, 12.807, 7.0], [1.992, 14.23, 7.0], [0.0, 15.653, 7.0], [1.992, 17.076, 7.0], [0.0, 18.499, 7.0], [1.992, 0.0, 7.0], [0.0, 1.423, 7.0], [1.992, 2.846, 7.0], [0.0, 4.269, 7.0], [1.992, 5.692, 7.0], [0.0, 7.115, 7.0], [1.992, 8.538, 7.0], [0.0, 9.961, 7.0], [1.992, 11.384, 7.0]]}, "structure_after_dft": {"cell_A": [[3.984, 0.0, 0.0], [0.0, 19.922, 0.0], [0.0, 0.0, 32.85]], "symbols": ["Bi", "I", "Bi", "O", "O", "I", "Bi", "I", "Bi", "O", "O", "I", "Bi", "I", "Bi", "O", "O", "I", "Bi", "I", "Bi", "O", "O", "I", "Bi", "I", "Bi", "O", "O", "I", "Cr", "Cr", "Cr", "Cr", "Cr", "Cr", "Cr", "Cr", "Cr", "Cr", "Cr", "Cr", "Cr", "Cr", "Cr", "Cr", "Cr", "Cr", "Cr", "Cr", "Cr", "Cr", "Cr", "Cr", "Cr", "Cr", "Cr", "Cr", "Cr", "Cr", "Cr", "Cr", "Cr", "Cr", "Cr", "Cr", "Cr", "Cr", "Cr", "Cr", "Cr", "Cr", "Cr", "Cr", "Cr", "Cr", "Cr", "Cr", "Cr", "Cr", "Cr", "Cr", "Cr", "Cr", "Cr", "Cr", "Cr", "Cr", "Cr", "Cr", "Cr", "Cr", "Cr", "Cr", "Cr", "Cr", "Cr", "Cr", "Cr", "Cr", "Cr", "Cr", "Cr", "Cr", "Cr", "Cr", "Cr", "Cr", "Cr", "Cr", "Cr", "Cr", "Cr", "Cr"], "positions_A": [[3.028, 0.566, 23.803], [5.03, 2.555, 25.651], [4.971, 2.561, 21.373], [3.043, 2.564, 22.564], [5.027, 0.574, 22.549], [2.993, 0.586, 19.403], [3.035, 4.551, 23.823], [5.018, 6.542, 25.662], [5.042, 6.54, 21.391], [3.019, 6.544, 22.579], [5.01, 4.555, 22.568], [3.117, 4.576, 19.369], [3.02, 8.537, 23.825], [5.017, 10.532, 25.663], [5.042, 10.534, 21.391], [3.019, 10.53, 22.578], [5.033, 8.537, 22.57], [2.854, 8.538, 19.347], [3.035, 12.523, 23.823], [5.029, 14.519, 25.652], [4.971, 14.513, 21.374], [3.043, 14.51, 22.565], [5.01, 12.519, 22.568], [3.118, 12.499, 19.369], [3.028, 16.508, 23.803], [5.016, 18.498, 25.643], [5.088, 18.498, 21.355], [3.011, 18.498, 22.56], [5.027, 16.5, 22.55], [2.994, 16.489, 19.403], [0.008, 0.002, 16.922], [1.981, 1.415, 16.917], [0.03, 2.851, 16.869], [1.986, 4.266, 16.922], [0.019, 5.682, 16.898], [1.969, 7.123, 16.888], [0.012, 8.538, 16.914], [1.969, 9.954, 16.889], [0.019, 11.395, 16.898], [1.986, 12.811, 16.921], [0.03, 14.226, 16.868], [1.981, 15.662, 16.917], [0.008, 17.075, 16.922], [1.959, 18.5, 16.857], [0.0, 18.499, 14.979], [1.992, 0.0, 14.979], [0.0, 1.423, 14.979], [1.992, 2.846, 14.979], [0.0, 4.269, 14.979], [1.992, 5.692, 14.979], [0.0, 7.115, 14.979], [1.992, 8.538, 14.979], [0.0, 9.961, 14.979], [1.992, 11.384, 14.979], [0.0, 12.807, 14.979], [1.992, 14.23, 14.979], [0.0, 15.653, 14.979], [1.992, 17.076, 14.979], [0.0, 17.076, 12.975], [1.992, 18.499, 12.975], [0.0, 19.922, 12.975], [1.992, 1.423, 12.975], [0.0, 2.846, 12.975], [1.992, 4.269, 12.975], [0.0, 5.692, 12.975], [1.992, 7.115, 12.975], [0.0, 8.538, 12.975], [1.992, 9.961, 12.975], [0.0, 11.384, 12.975], [1.992, 12.807, 12.975], [0.0, 14.23, 12.975], [1.992, 15.653, 12.975], [0.0, 15.653, 10.979], [1.992, 17.076, 10.979], [0.0, 18.499, 10.979], [1.992, 19.922, 10.979], [0.0, 1.423, 10.979], [1.992, 2.846, 10.979], [0.0, 4.269, 10.979], [1.992, 5.692, 10.979], [0.0, 7.115, 10.979], [1.992, 8.538, 10.979], [0.0, 9.961, 10.979], [1.992, 11.384, 10.979], [0.0, 12.807, 10.979], [1.992, 14.23, 10.979], [0.0, 14.23, 8.972], [1.992, 15.653, 8.972], [0.0, 17.076, 8.972], [1.992, 18.499, 8.972], [0.0, 0.0, 8.972], [1.992, 1.423, 8.972], [0.0, 2.846, 8.972], [1.992, 4.269, 8.972], [0.0, 5.692, 8.972], [1.992, 7.115, 8.972], [0.0, 8.538, 8.972], [1.992, 9.961, 8.972], [0.0, 11.384, 8.972], [1.992, 12.807, 8.972], [0.0, 12.807, 7.057], [1.992, 14.23, 7.057], [0.0, 15.653, 7.057], [1.992, 17.076, 7.057], [0.0, 18.499, 7.057], [1.992, 0.0, 7.057], [0.0, 1.423, 7.057], [1.992, 2.846, 7.057], [0.0, 4.269, 7.057], [1.992, 5.692, 7.057], [0.0, 7.115, 7.057], [1.992, 8.538, 7.057], [0.0, 9.961, 7.057], [1.992, 11.384, 7.057]]}}], "notes_on_the_results": {"notes": ["in the slab's own method the sheet's conduction edge lies at −0.55 eV from the Fermi level, so with 0.1 eV of smearing electrons enter that band and hold the Fermi level there; the electron barrier uses HSE06's edge with its spin–orbit shift, which lies at −0.16 eV from that one", "a negative electron barrier means that there is none, and its size is overstated, by up to 0.16 eV, since in the slab's own method, which has no spin–orbit coupling, that band begins to fill so much later", "some of the sheet's atoms lie about a bond's length from the contact's, so mixed states may lie in its gap"]}, "run_times": ["starting structure from the learned potential PET-MAD, 2 runs (100 to 114 atoms): 56 to 91 s each on 16 vCPUs (AMD EPYC).", "r²SCAN+rVV10 relaxation in our DFT code, 2 runs (100 to 114 atoms): 1,173 to 1,760 s each on 60 vCPUs (AMD EPYC, Intel Xeon).", "r²SCAN+rVV10 single point in our DFT code, 2 runs (100 to 114 atoms): 226 to 380 s each on 60 vCPUs (AMD EPYC, Intel Xeon).", "r²SCAN+rVV10 single points on the whole and its two parts in our DFT code, 2 runs (100 to 114 atoms): 301 to 442 s each on 60 vCPUs (AMD EPYC, Intel Xeon).", "HSE06 run on the free sheet of BiOI for its spin–orbit shifts, without the coupling, started from r²SCAN, in our DFT code (6 atoms): 30 s on 16 vCPUs (Intel Xeon).", "HSE06 run on the free sheet of BiOI for its spin–orbit shifts, with the coupling, started from r²SCAN, in our DFT code (6 atoms): 369 s on 16 vCPUs (Intel Xeon)."]}